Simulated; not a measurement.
{"formula": "CsLiMnTe2", "space_group": "I-4m2", "property": "band gap", "method": {"name": "HSE06, without phonons or spin–orbit coupling, but for the values that name the coupling", "program": "dft", "known_error": "In our tests on eight chalcogenides of divalent manganese, HSE06 missed the measured gap by 0.3 eV on average, and was about 1 eV too narrow in the one oxide."}, "notes": ["Whether the gap is direct is judged in the zone of the magnetic cell, which is twice as large as the crystal's primitive cell and folds its bands.", "Excitations within a partly filled d shell can absorb light far below this gap.", "That is with the moments along c, and is only an estimate, since a magnet's band edges may be other states in the two methods.", "The remaining notes are on the crystal's structure and ground state.", "r²SCAN+rVV10 can choose the wrong magnetic order, or give one to a crystal that really has none."], "structure": {"cell": {"a": 4.539, "c": 15.416}, "sites": [["Cs", "2a", 0, 0, 0], ["Li", "2c", 0, 0.5, 0.25], ["Mn", "2d", 0, 0.5, 0.75], ["Te", "4e", 0, 0, 0.3514]], "relaxed_in": "r²SCAN+rVV10", "starting_structure": "a calculated one, made by putting other elements into a structure from the Materials Project or the Crystallography Open Database and relaxing it with the learned potential PET-OMat"}, "values": {"band_gap_eV": 2.77, "gap_type": "indirect", "least_direct_gap_eV": 3.11, "band_gap_with_spin_orbit_eV": 2.72}, "ground_state": {"method": "r²SCAN+rVV10", "program": "dft", "energy_above_hull_meV_per_atom": 0, "band_gap_eV": 2.08, "band_gap_with_spin_orbit_eV": 2.03, "magnetic_order": "antiferromagnetic"}, "notes_on_the_results": {"notes": ["The gap with spin–orbit coupling is HSE06's, less the 0.05 eV that the coupling takes from the gap in r²SCAN+rVV10 on this structure."]}, "run_times": {"this_property": ["HSE06 single point with band energies (10 atoms, 24 k-points, bands at 4 k-points, spin-polarised): 62 s on 16 vCPUs (Intel Xeon)."]}}